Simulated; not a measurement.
{"fragment": "HfHCl", "formula": "HfHCl", "face": "HfN(100)", "about": "Part of a network of reactions for the thermal atomic layer deposition of HfN on itself. The slab was cut from the crystal at rev-vdW-DF2's lattice (a = 4.529 Å), and is 6.9 Å thick, with its lowest 50% of atoms held and Hf and N outermost. In rev-vdW-DF2 it had the lowest surface energy of 6 endings with the film's own formula, of 6 low-index faces that aren't polar, each in its smallest cell. In rev-vdW-DF2's tests of this slab with Cl, CO and an adatom, a finer k-mesh than the energies' moved an energy of adsorption by up to 0.02 eV (1.1%), a wider cell (where the site was the same) by 0.01 eV (0.6%), and more held layers by 0.07 eV (3.0%), where the percentages are of those energies' mean size. Its low work function can bring the program's warning of density in the vacuum, but 7.5 Å more vacuum moved the energies of NH₃, NH₂ and Br by at most 0.001 eV (0.1% of their binding). Vibrations are taken on a rigid slab, so by the reduced mass the stretch of a bond to one of its N, other than H's, can be a quarter or more too low.", "method": "Plane-wave PAW DFT. rev-vdW-DF2 made the structures and vibrations, from starts that learned potentials proposed, and r²SCAN+rVV10, optB88-vdW and RPBE are single points on those structures. optB88-vdW is close kin to rev-vdW-DF2, so their agreement shows little, and RPBE has no dispersion, so it binds large fragments too weakly. A star marks what is adsorbed. Each fragment is alone in its cell on a clean face, where a film that grows is crowded and rough. Energies are electronic, with no zero-point energy unless they say so. The slab is Hf40N40, with its lowest 40 atoms held, in a cell of 1.03 nm² by 25 Å, with a dipole correction. Its k-mesh is 2×2 shifted for structures and 3×3 for energies, which are extrapolated from a Gaussian smearing of 0.2 eV. Each energy had a search for lower electronic states. rev-vdW-DF2's also tested for a magnet, and the other methods have spin only where it found one. Free molecules and solids were relaxed in rev-vdW-DF2 too, in cells and meshes of their own, and each method has one cutoff for them and the slab. Atoms count as bonded within 1.22 times the sum of their covalent radii plus 0.1 Å, and hollows of different stacking aren't told apart. Wavenumbers are with the slab held still, so by the reduced mass the stretch of a bond to one of its atoms is too low, by up to about half where that atom is much the lighter.", "search": "The learned potential PET-MAD relaxed 40 starts, which were made by docking it at random sites. It then tried 16 changes to the lowest. Another learned potential relaxed 96 more starts. DFT relaxed 2 of the proposed structures.", "known_errors": ["Against 9 binding energies of H, O and small molecules on Ru, Rh and Ir, derived from measurements, the mean absolute error was 0.33 eV (29% of the mean size) in rev-vdW-DF2, 0.49 (43%) in r²SCAN+rVV10, 0.33 (29%) in optB88-vdW and 0.29 (25%) in RPBE. In rev-vdW-DF2, all of them were too strong. RPBE's error is mostly that of NH₃ and two alkanes, which it binds too weakly or not at all. In rev-vdW-DF2, 7 differences between them of over 0.2 eV (0.61 on average) were 25% off, and 100% had the right sign. So rev-vdW-DF2 missed our pass mark (0.2 eV and 25%, with differences under 50% off and 85% right in sign). Trends between faces are barely tested. No measured case had a halogen, a precursor or a large ligand, or was on Mo or a compound.", "In all 26 whole reactions that were checked against tabulated enthalpies (of metal halides, carbonyls and RuO₄), all four methods put the way from the gaseous precursor to the film too far uphill, by a mean 1.6 to 1.9 eV a molecule (47% to 57% of the mean size). Their spread doesn't show this error, and how it's shared among the steps is unknown.", "A random 75 early fragments were searched again, about three times as hard and from another seed. In rev-vdW-DF2 that found a state over 0.1 eV lower (3% of a mean formation energy) in 6 of them, by at most 0.8 eV. The larger ones among them had had about 50 to 65 starts on PET-MAD, where later ones have 112."], "formation_energy_eV": {"reaction": "Hf(solid) + HCl(g) → HfHCl*", "rev-vdW-DF2": -2.17, "r²SCAN+rVV10": -2.5, "optB88-vdW": -2.39, "RPBE": -1.55, "range": "0.95 eV, 44% of their mean size (0.33 eV without RPBE)", "signs": "agree"}, "in_rev-vdW-DF2": {"bonded": "Hf to 4 Hf and 1 N; Cl to 1 Hf; H to 1 Hf", "bonds_to_the_slab_Å": {"Hf1–N(s)": [2.06], "Hf1–Hf(s)": [3.08, 3.1, 3.1, 3.1], "Cl2–Hf(s)": [2.69], "H3–Hf(s)": [2.03]}, "own_bonds_Å": {"Hf1–Cl2": 2.47, "Hf1–H3": 1.98}, "bader_charge_e": -0.37, "bader_charges_e": {"Hf1": 1.0, "Cl2": -0.74, "H3": -0.63}, "work_function_eV": {"clean": 2.87, "with_it": 3.21}, "d_band_centre_of_the_bonded_atoms_when_clean_eV": 1.44, "largest_move_of_a_slab_atom_Å": 0.12, "wavenumbers_cm-1": "65 80 87 150 162 277 532 1084 1327", "structure_Å": "Hf1 0.00 0.00 2.01; Cl2 2.14 -1.06 2.65; H3 -1.77 0.88 1.97; Hf(s) -1.02 -2.09 -0.04; Hf(s) 1.06 2.06 -0.04; Hf(s) -2.06 1.03 -0.04; Hf(s) 2.08 -1.04 -0.04; N(s) 0.00 0.00 -0.05"}, "run_times": ["a search for a fragment's poses with the learned potential PET-MAD (83 atoms): 123 s on 16 vCPUs (AMD EPYC).", "relaxations with a learned potential, and not DFT (83 atoms): 10 s on one shared H100.", "rev-vdW-DF2 relaxation of a slab, 3 runs (80 to 83 atoms): 41 to 478 s each on 16 vCPUs (AMD EPYC, Intel Xeon).", "rev-vdW-DF2 single point on a slab, with a search for lower electronic states, 3 runs (80 to 83 atoms): 50 to 641 s each on 16 vCPUs (AMD EPYC, Intel Xeon).", "r²SCAN+rVV10 single point on a slab, with a search for lower electronic states, 2 runs (80 to 83 atoms): 185 to 192 s each on 16 vCPUs (AMD EPYC).", "optB88-vdW single point on a slab, with a search for lower electronic states, 2 runs (80 to 83 atoms): 68 to 83 s each on 16 vCPUs (AMD EPYC).", "RPBE single point on a slab, with a search for lower electronic states, 2 runs (80 to 83 atoms): 60 to 203 s each on 16 vCPUs (AMD EPYC, Intel Xeon).", "rev-vdW-DF2 force constants of an adsorbate by finite differences in the DFT code (83 atoms): 1,020 s on 16 vCPUs (Intel Xeon)."]}